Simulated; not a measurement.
{"formula": "Ca3Al2", "space_group": "C2/c", "property": "orbital make-up of the electronic states", "method": {"name": "r²SCAN, with Löwdin's projections of the states", "program": "our DFT code", "known_error": "In our tests on 61 crystals, our DFT code and VASP agreed within 0.05 eV on a centre and 1 point on a share nine times in ten, but another choice of orbitals often changes a share by 10 to 60% of itself, and typically moves a centre by 0.1 eV, or by 0.3 for an early metal's d and 0.7 for a metal's p."}, "notes": ["Our DFT code projects the states on free atoms' orbitals, made orthogonal by Löwdin's method, and our own script averages over energy, so counts and shares are approximate.", "A shell's centre is the mean energy of the middle 80% of its filled states, over all its element's atoms, and its marks are the means around their 10% and 90% points. Its count includes its share of the bonds, so a formally empty shell has one too.", "Energies are from the Fermi level, and states are counted down to −17 eV. A shell may have gaps between its marks, so its centre is a mean and needn't be a level. Weight in a distant band can pull a mark far out, and the centre too.", "Densities of states are of both spins, and are converged to about 5%, except beside narrow peaks and in dips. Those at the Fermi level are averaged over about 0.1 eV, so beside a steep edge they take in its tail.", "The rest of the states lies in shells that aren't named, such as most elements' outer s, or in no orbital, as between the atoms. Most metals' empty p shells aren't projected on, so their neighbours' counts and shares take in part of that weight.", "The empty d shell of Ca is projected on for the shares, and not for the counts.", "The d shell of Ca is wide enough to take in part of the neighbours' states, so its weight at the Fermi level can be too high."], "values": {"filled_shells": {"Al 3p": {"electrons_per_atom": 3.2, "centre_eV": -1.38, "lower_mark_eV": -3.6, "upper_mark_eV": -0.3}}, "states_at_the_fermi_level_per_eV_per_atom": 0.56, "mean_states_per_eV_per_atom_in_ranges_from_the_fermi_level": {"−1.5 to 0 eV": 0.69, "−0.3 to 0 eV": 0.6, "0 to 0.3 eV": 0.46, "0 to 1.5 eV": 0.67}, "shares_at_the_fermi_level_percent": {"Al 3p": 46, "Ca 3d": 43, "the rest": 11}, "states_at_the_fermi_level_per_eV_per_atom_of_its_element": {"Ca 3d": 0.4, "Al 3p": 0.65}}, "structure": {"cell": {"a": 8.639, "b": 8.37, "c": 8.534, "beta": 109.32}, "sites": [["Ca", "4e", 0, 0.18, 0.25], ["Ca", "8f", 0.2044, 0.4559, 0.9734], ["Al", "8f", 0.0931, 0.2091, 0.657]], "relaxed_in": "r²SCAN", "starting_structure": "a calculated one, made by putting other elements into a structure from the Materials Project or the Crystallography Open Database and relaxing it with the learned potential PET-OMat"}, "ground_state": {"method": "r²SCAN", "program": "our DFT code", "energy_above_hull_meV_per_atom": 18, "magnetic_order": "none"}, "notes_on_the_results": {"notes": ["Within 1.5 eV of the Fermi level the density of states, per eV and atom and averaged over about 0.1 eV, is highest (0.98) at +1.00 eV. Within 1.5 eV of the Fermi level it is lowest (0.39) at +0.25 eV."]}, "run_times": {"this_property": ["Our DFT code, r²SCAN single point with density of states, 2 runs (10 atoms, 180 k-points, 968-point k-mesh for the density of states): 21 to 24 s each on 16 vCPUs (AMD EPYC).", "Of these, the runs added for the analysis of the shells (methods run: r²SCAN) used 6.4 vCPU-minutes.", "Of these, the runs added for the analysis of the Fermi level (methods run: r²SCAN) used 5.6 vCPU-minutes.", "A calculation may also rest on runs that weren't added for it."]}}